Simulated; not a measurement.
{"formula": "KBH4", "space_group": "P4_2/nmc", "property": "relaxed structure and ground state", "method": {"name": "r²SCAN+D3", "program": "dft", "in_general": "The crystal is relaxed with density functional theory in a plane-wave PAW code, using r²SCAN+D3, with spin. That is r²SCAN, a meta-GGA functional, with the D3(BJ) correction for dispersion forces. DFT starts from a learned potential's guess (PET-MAD or PET-OMat) where that lies near the starting structure, and from the starting structure too where the guess goes far. A few collinear magnetic orders are tried wherever a moment survives, and the relaxation keeps the starting symmetry unless such an order lowers it. All this is at 0 K, for perfectly ordered crystals, without zero-point energy, spin–orbit coupling or a Hubbard U. D3 adds an attraction between pairs of atoms, whose strength goes by their elements and their numbers of neighbours. It is used with Becke–Johnson damping and without its three-body term. D4 has one, but its pair terms differ too, since they depend on charges and have other fitted numbers. In the binding between layers, chains or molecules, that difference outweighed the triples in about half of 38 crystals that we compared. For some elements the pairs' strength can change abruptly with the number of neighbours, which put steps of up to 75 meV per atom in the energies of their measured crystals as we scaled the cells. Such steps turned up with Cr, Mn, Fe, Co, Ni, Ge, Mo, Tc, Ru, Pd, In, Sn, W, Re, Tl and Pb, though seldom with some of them.", "caveats": ["At room temperature it is cubic, with its BH₄ ions oriented at random. This is the ordered tetragonal form that it takes when cold."]}, "structure": {"origin_choice": 2, "cell": {"a": 4.627, "c": 6.489}, "sites": [["K", "2a", 0.75, 0.25, 0.75], ["B", "2b", 0.75, 0.25, 0.25], ["H", "8g", 0.25, 0.5342, 0.6413]], "relaxed_in": "r²SCAN+D3", "starting_structure": "a measured one, of the deuterated compound, from the Crystallography Open Database", "before_relaxation": {"space_group": "P4_2/nmc", "origin_choice": 2, "cell": {"a": 4.684, "c": 6.571}, "sites": [["K", "2a", 0.75, 0.25, 0.75], ["B", "2b", 0.75, 0.25, 0.25], ["H", "8g", 0.25, 0.54, 0.644]]}}, "values": {"volume_Å3_per_atom": 11.58, "density_g_per_cm3": 1.29, "formation_energy_eV_per_atom": -0.47, "band_gap_eV": 6.5, "least_direct_gap_eV": 6.53, "magnetic_order": "none"}, "measured": ["Measured at an unlisted temperature: a = 4.684 Å and c = 6.571 Å (Renaudin et al., Journal of Alloys and Compounds 375, 98, 2004; COD 1533050). That crystal had deuterium in place of hydrogen. The relaxed volume is 3.6% smaller. In the measured cell, the relaxed fractional coordinates put every atom within 0.04 Å of its measured place."], "notes_on_the_results": {"notes": ["Relaxed KBH₄: space group P4_2/nmc, 12 atoms in the primitive cell, 11.58 Å³ per atom, 1.29 g/cm³", "Neighbours: K has 12 H (4 at 2.73 and 8 at 2.75 Å). B has 4 H at 1.22 Å. H has 1 B at 1.22 Å and 3 K (1 at 2.73 and 2 at 2.75 Å).", "Formation energy: −0.470 eV per atom, from bcc K (space group Im-3m), α-rhombohedral B (space group R-3m) and H₂ molecules.", "Magnetism: no moments survive from a start with parallel spins.", "Band gap (r²SCAN+D3): 6.50 eV, indirect, from Γ to M. The least direct gap is 6.53 eV, at a point near k = (0, 0, 0.16). Here k is in the reciprocal axes of the conventional cell."]}, "run_times": {"this_calculation": ["r²SCAN+D3 single point, 2 runs (12 atoms): 4 s (64 k-points, spin-polarised) and 4 s (256 k-points) on 4 vCPUs (AMD EPYC).", "r²SCAN+D3 relaxation (12 atoms, 64 k-points, 6 steps): 5 s on 4 vCPUs (AMD EPYC).", "r²SCAN+D3 single point with band energies, 3 runs (12 atoms, 64 k-points): from 3 s (bands at 20 k-points) to 4 s (bands at 66 k-points) on 4 vCPUs (AMD EPYC), summing to 10 s.", "s-dftd3, D3 dispersion energies at several volumes (12 atoms): 1 s on 4 vCPUs (AMD EPYC).", "Together these used 96 vCPU-seconds."]}}